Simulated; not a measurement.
{"material": "P-3m1 Sb₂Te(0001) on Cmcm VB(010)", "family": "joints between two conductors", "design": {"substrate": "VB", "film": "Sb2Te", "fit": 1}, "method": "One abrupt interface between two stoichiometric slabs in vacuum, at 0 K, with the film strained to the substrate. Indices are on the axes of each space group's standard setting. Each crystal was relaxed beforehand in r²SCAN+rVV10 in VASP. The learned potential PET-MAD ranked its faces and endings, and with D3 chose the arrangement, and but for magnetic metals and some other magnets set the film's thinning and inner displacements and each slab's far face, which DFT holds as they are. r²SCAN+rVV10 in our DFT code (PAW, 480 eV, dipole correction) relaxed up to 6 Å on each side of the interface, and the same atoms of each slab alone, for up to three pairs of endings. The values are those of the pair with the highest work of separation less the cost of its two cuts, which is the potential's less what the bare slabs gain in DFT.", "check_against_measurements": {"summary": "The works were compared with published values for 30 pairs. The 6 pairs of solid elements, whose values rest on estimated surface energies, were 0.27 J/m² off (root mean square), but the 24 of a metal on a carbide, nitride or boride, mostly measured as liquid drops and then raised by 28% (the median by which the solid metals' calculated surface energies exceed their liquids' measured surface tensions), were 1.3 J/m² too high on average, and their differences hardly beat predicting none (1.15 against 1.26 J/m²). The work functions of 41 faces, nearly all of elements, were 0.31 eV off, and 0.11 eV too low on average. Works between other compounds, and the distance, are unchecked. About a fifth of the library was added after this comparison: most of its magnets, ordered alloys and semimetals, every crystal of over 24 atoms, and those with Pr, Nd or a noble gas.", "properties": {"work of separation": {"bar": "missed, with an error in a change of 1.18 J/m², against a bar of 0.45 and 1.44 for predicting no change", "least_change_taken_as_resolved": "1.45 J/m²"}, "contact potential": {"bar": "missed, with an error in a change of 0.41 eV, against a bar of 0.30 and 0.82 for predicting no change", "least_change_taken_as_resolved": "0.45 eV"}}}, "warnings": ["Nothing tests how far the two crystals would react in time, or whether this interface could be grown. Other faces, endings or oxygen contents can give very different values."], "caution": "Some of these results are doubtful; see the notes after them.", "substrate": {"formula": "VB", "space_group": "Cmcm", "lattice_lengths_A": [3.031, 7.999, 2.955], "face": "(010)", "cells_in_the_ending": 1, "outer_planes_before_relaxing": "V, B at 0.7 Å, B at 1.7 Å, V at 2.4 Å", "on_the_relaxed_bare_face": "each element's outermost atom lies at a depth of 0.0 Å for V and 0.6 Å for B", "bare_work_function_eV": 3.98}, "film": {"formula": "Sb2Te", "space_group": "P-3m1", "lattice_lengths_A": [4.316, 4.316, 17.768], "face": "(0001)", "cells_in_the_ending": 1, "outer_planes_before_relaxing": "Te, Sb at 1.7 Å", "on_the_relaxed_bare_face": "each element's outermost atom lies at a depth of 0.0 Å for Te and 1.7 Å for Sb", "note": "The lattice lengths are the unstrained crystal's, and the bare levels the strained film's.", "bare_work_function_eV": 4.47}, "fit": "5 cells of Sb₂Te(0001) on 9 of VB(010), with [11-20] along [101], in 80.6 Å² and 153 atoms; the film is strained by +2.3% and −2.3% in the plane and +0.3% along its normal", "values": {"work_of_separation_J_per_m2": 2.34, "shortest_distance_across_A": 2.56, "contact_potential_eV": 0.49}, "standard_errors": {"work_of_separation_J_per_m2": 0.05, "contact_potential_eV": 0.05, "shortest_distance_across_A": 0.01}, "definitions": {"work_of_separation_J_per_m2": "The energy to part the interface into two relaxed slabs, with the film still strained.", "shortest_distance_across_A": "The shortest distance between an atom of the substrate and one of the film.", "contact_potential_eV": "The film's work function less the substrate's, on the bare faces that join.", "standard_errors": "Rough allowances for tied endings, a field in a slab, charge in r²SCAN's bands or a semimetal's gap on the k-mesh. They aren't statistical, and leave out the method's own error."}, "search": ["the learned potential PET-MAD, with D3's dispersion, relaxed 32 placings of 4 pairs of endings, and has a work of separation of 2.53 J/m² for this one", "VB ends, before relaxing and in one cell of its face, in V, B at 0.7 Å, B at 1.7 Å, V at 2.4 Å", "Sb₂Te ends, before relaxing and in one cell of its face, in Te, Sb at 1.7 Å"], "other_endings": ["in the same DFT with Sb₂Te ending in Sb, Sb at 1.5 Å, which ranks 0.09 J/m² behind: contact potential +0.39 eV and work of separation 2.25 J/m², with a bare work function of 4.37 eV for Sb₂Te and Sb–B nearest across (its joined cell's furthest atom, of Sb, moved 2.71 Å; less sure, for a rearranged joined cell)", "in the same DFT with VB ending in B, V at 0.7 Å, V at 2.3 Å, B at 3.0 Å and Sb₂Te ending in Sb, Sb at 1.5 Å, which ranks 1.77 J/m² behind: contact potential −1.00 eV and work of separation 0.88 J/m², with a bare work function of 5.36 eV for VB, a bare work function of 4.37 eV for Sb₂Te and Sb–B nearest across (its joined cell's furthest atom, of Sb, moved 0.25 Å)", "another pair of endings ties with the first, in this ranking or in the potential's alone, so its values could have come first"], "bonding": "shortest distance across 2.56 Å (Te–B, the film's atom first); contacts within 1.17 times their covalent radii and 0.7 Å of both atoms' shortest: Te–B 2.5 per nm² at 2.56–2.57 Å, Sb–B 1.2 per nm² at 2.59 Å, Te–V 16.1 per nm² at 2.62–3.19 Å, Sb–V 5.0 per nm² at 2.66–3.03 Å", "structure": {"cell_A": [[2.955, 3.031, 0.0], [-14.776, 12.123, 0.0], [0.0, 0.0, 40.96]], "symbols": "V B B V V B B V V B B V V B B V V B B V V B B V V B B V V B B V V B B V V B B V V B B V V B B V V B B V V B B V V B B V V B B V V B B V V B B V V B B V V B B V V B B V V B B V V B B V V B B V V B B V V B B V V B B V Sb Sb Sb Sb Te Sb Te Sb Te Sb Sb Sb Sb Te Sb Te Sb Te Sb Sb Sb Sb Te Sb Te Sb Te Sb Sb Sb Sb Te Sb Te Sb Te Sb Sb Sb Sb Te Sb Te Sb Te", "substrate_atoms": 108, "positions_from_the_learned_potential_A": [[-9.61, 12.12, 6.58], [-11.08, 13.64, 7.15], [-12.56, 10.61, 8.16], [-14.04, 12.12, 8.84], [-12.56, 10.61, 10.48], [-11.08, 12.12, 11.14], [-9.6, 12.12, 12.15], [-11.08, 13.64, 12.81], [-9.6, 12.13, 14.48], [-11.08, 13.65, 15.14], [-12.57, 10.64, 16.13], [-14.05, 12.13, 16.79], [-6.65, 9.09, 6.58], [-8.13, 10.6, 7.15], [-6.65, 10.61, 8.16], [-11.08, 9.09, 8.84], [-6.65, 10.61, 10.48], [-8.13, 9.09, 11.14], [-6.65, 9.09, 12.15], [-8.13, 10.61, 12.83], [-6.65, 9.1, 14.46], [-8.13, 10.61, 15.18], [-6.65, 10.61, 16.11], [-8.17, 12.14, 16.84], [-9.61, 9.09, 6.58], [-11.08, 10.6, 7.15], [-9.61, 10.61, 8.16], [-11.08, 12.12, 8.84], [-9.6, 10.61, 10.48], [-11.08, 9.09, 11.14], [-9.6, 9.09, 12.15], [-11.08, 10.61, 12.83], [-9.61, 9.1, 14.48], [-11.09, 10.62, 15.17], [-9.61, 10.6, 16.12], [-11.09, 12.17, 16.82], [-3.69, 6.06, 6.58], [-5.17, 7.57, 7.15], [-3.69, 7.58, 8.16], [-5.17, 9.09, 8.84], [-3.69, 7.58, 10.48], [-5.17, 6.06, 11.14], [-3.69, 6.06, 12.15], [-5.17, 7.58, 12.81], [-3.69, 6.06, 14.46], [-5.16, 7.57, 15.14], [-3.69, 7.59, 16.1], [-5.19, 9.08, 16.8], [-6.65, 6.06, 6.58], [-8.13, 7.57, 7.15], [-6.65, 7.58, 8.16], [-8.13, 9.09, 8.84], [-6.65, 7.58, 10.48], [-5.17, 9.09, 11.14], [-6.65, 6.06, 12.15], [-8.13, 7.58, 12.82], [-6.65, 6.06, 14.45], [-8.13, 7.58, 15.15], [-6.64, 7.56, 16.03], [-8.08, 9.06, 16.84], [-0.74, 3.03, 6.58], [-2.22, 4.54, 7.15], [-0.74, 4.55, 8.16], [-2.22, 6.06, 8.84], [-0.74, 4.55, 10.48], [-2.22, 3.03, 11.14], [-0.74, 3.03, 12.15], [-2.22, 4.54, 12.81], [-0.74, 3.03, 14.46], [-2.21, 4.54, 15.13], [-0.74, 4.54, 16.12], [-2.21, 6.05, 16.77], [-0.74, 6.06, 6.58], [-5.17, 4.54, 7.15], [-3.69, 4.55, 8.16], [-5.17, 6.06, 8.84], [-3.69, 4.55, 10.48], [-2.22, 6.06, 11.14], [-3.69, 3.03, 12.15], [-5.17, 4.55, 12.81], [-0.74, 6.06, 14.46], [-5.16, 4.54, 15.14], [-3.69, 4.53, 16.12], [-5.13, 6.06, 16.8], [-12.56, 12.12, 6.58], [0.74, 1.51, 7.15], [-12.56, 13.64, 8.16], [0.74, 3.03, 8.84], [-12.56, 13.64, 10.48], [-14.04, 12.12, 11.14], [-12.56, 12.12, 12.15], [0.74, 1.51, 12.81], [-12.56, 12.13, 14.45], [0.73, 1.52, 15.13], [-12.57, 13.65, 16.02], [0.73, 3.03, 16.8], [2.22, 3.03, 6.58], [0.74, 4.54, 7.15], [-0.74, 1.52, 8.16], [-2.22, 3.03, 8.84], [-0.74, 1.52, 10.48], [0.74, 3.03, 11.14], [2.22, 3.03, 12.15], [0.74, 4.55, 12.81], [2.22, 3.03, 14.44], [0.74, 4.53, 15.13], [-0.74, 1.5, 16.12], [-2.21, 3.02, 16.74], [-10.67, 11.58, 34.38], [-8.93, 9.77, 32.86], [-8.39, 12.2, 30.55], [-10.79, 11.6, 29.04], [-8.97, 9.77, 26.47], [-8.39, 12.2, 24.78], [-10.88, 11.65, 22.72], [-6.77, 10.79, 18.74], [-9.8, 11.5, 19.06], [-6.54, 10.37, 34.38], [-4.79, 8.56, 32.86], [-7.21, 7.96, 30.55], [-6.65, 10.39, 29.04], [-4.83, 8.56, 26.47], [-7.21, 7.95, 24.78], [-6.72, 10.38, 22.84], [-5.06, 8.81, 21.19], [-6.53, 7.37, 18.62], [-5.35, 6.12, 34.38], [-3.61, 4.31, 32.86], [-3.07, 6.75, 30.55], [-5.47, 6.15, 29.04], [-3.65, 4.32, 26.47], [-3.07, 6.74, 24.78], [-5.51, 6.23, 22.78], [-3.69, 4.3, 20.96], [-3.1, 6.59, 19.19], [-1.22, 4.91, 34.38], [0.52, 3.1, 32.86], [-1.89, 2.51, 30.55], [-1.33, 4.93, 29.04], [0.49, 3.11, 26.47], [-1.89, 2.5, 24.78], [-1.31, 4.84, 22.84], [0.43, 3.05, 20.99], [-2.0, 2.52, 19.3], [-0.03, 0.67, 34.38], [-13.07, 10.98, 32.86], [-12.53, 13.42, 30.55], [-0.15, 0.69, 29.04], [-13.11, 10.99, 26.47], [-12.53, 13.41, 24.78], [-0.19, 0.73, 22.88], [-10.21, 13.79, 20.88], [-12.66, 13.7, 18.64]], "relaxed_positions_A": [[-9.61, 12.12, 6.58], [-11.08, 13.64, 7.15], [-12.56, 10.61, 8.16], [-14.04, 12.12, 8.84], [-12.56, 10.61, 10.48], [-11.08, 12.12, 11.14], [-9.6, 12.12, 12.15], [-11.08, 13.64, 12.82], [-9.6, 12.13, 14.5], [-11.08, 13.65, 15.16], [-12.57, 10.64, 16.16], [-14.05, 12.14, 16.83], [-6.65, 9.09, 6.58], [-8.13, 10.6, 7.15], [-6.65, 10.61, 8.16], [-11.08, 9.09, 8.84], [-6.65, 10.61, 10.48], [-8.13, 9.09, 11.14], [-6.65, 9.09, 12.15], [-8.13, 10.61, 12.83], [-6.65, 9.09, 14.47], [-8.13, 10.6, 15.2], [-6.64, 10.59, 16.13], [-8.19, 12.13, 16.87], [-9.61, 9.09, 6.58], [-11.08, 10.6, 7.15], [-9.61, 10.61, 8.16], [-11.08, 12.12, 8.84], [-9.6, 10.61, 10.48], [-11.08, 9.09, 11.14], [-9.6, 9.09, 12.15], [-11.08, 10.61, 12.84], [-9.61, 9.09, 14.49], [-11.09, 10.62, 15.19], [-9.61, 10.58, 16.14], [-11.08, 12.17, 16.86], [-3.69, 6.06, 6.58], [-5.17, 7.57, 7.15], [-3.69, 7.58, 8.16], [-5.17, 9.09, 8.84], [-3.69, 7.58, 10.48], [-5.17, 6.06, 11.14], [-3.69, 6.06, 12.15], [-5.17, 7.58, 12.82], [-3.69, 6.06, 14.47], [-5.16, 7.57, 15.15], [-3.68, 7.58, 16.11], [-5.17, 9.08, 16.82], [-6.65, 6.06, 6.58], [-8.13, 7.57, 7.15], [-6.65, 7.58, 8.16], [-8.13, 9.09, 8.84], [-6.65, 7.58, 10.48], [-5.17, 9.09, 11.14], [-6.65, 6.06, 12.15], [-8.13, 7.58, 12.83], [-6.65, 6.05, 14.46], [-8.13, 7.57, 15.16], [-6.64, 7.56, 16.05], [-8.09, 9.05, 16.88], [-0.74, 3.03, 6.58], [-2.22, 4.54, 7.15], [-0.74, 4.55, 8.16], [-2.22, 6.06, 8.84], [-0.74, 4.55, 10.48], [-2.22, 3.03, 11.14], [-0.74, 3.03, 12.15], [-2.22, 4.54, 12.82], [-0.74, 3.02, 14.47], [-2.22, 4.54, 15.14], [-0.75, 4.54, 16.12], [-2.22, 6.05, 16.79], [-0.74, 6.06, 6.58], [-5.17, 4.54, 7.15], [-3.69, 4.55, 8.16], [-5.17, 6.06, 8.84], [-3.69, 4.55, 10.48], [-2.22, 6.06, 11.14], [-3.69, 3.03, 12.15], [-5.17, 4.54, 12.82], [-0.73, 6.05, 14.46], [-5.16, 4.54, 15.15], [-3.68, 4.52, 16.13], [-5.12, 6.04, 16.83], [-12.56, 12.12, 6.58], [0.74, 1.51, 7.15], [-12.56, 13.64, 8.16], [0.74, 3.03, 8.84], [-12.56, 13.64, 10.48], [-14.04, 12.12, 11.14], [-12.56, 12.12, 12.15], [0.74, 1.52, 12.82], [-12.56, 12.13, 14.47], [0.73, 1.52, 15.15], [-12.56, 13.65, 16.06], [0.72, 3.04, 16.83], [2.22, 3.03, 6.58], [0.74, 4.54, 7.15], [-0.74, 1.52, 8.16], [-2.22, 3.03, 8.84], [-0.74, 1.52, 10.48], [0.74, 3.03, 11.14], [2.22, 3.03, 12.15], [0.74, 4.55, 12.82], [2.21, 3.04, 14.46], [0.74, 4.53, 15.15], [-0.74, 1.51, 16.13], [-2.22, 3.02, 16.77], [-10.68, 11.65, 34.45], [-8.94, 9.84, 32.94], [-8.4, 12.27, 30.63], [-10.8, 11.67, 29.12], [-8.97, 9.84, 26.55], [-8.39, 12.27, 24.86], [-10.83, 11.7, 22.91], [-6.82, 10.77, 18.71], [-9.9, 11.46, 19.13], [-6.54, 10.44, 34.45], [-4.8, 8.62, 32.94], [-7.22, 8.03, 30.63], [-6.66, 10.46, 29.12], [-4.84, 8.63, 26.55], [-7.21, 8.02, 24.86], [-6.75, 10.47, 22.92], [-5.1, 8.91, 21.26], [-6.53, 7.4, 18.6], [-5.36, 6.19, 34.45], [-3.62, 4.38, 32.94], [-3.08, 6.82, 30.63], [-5.48, 6.21, 29.12], [-3.65, 4.39, 26.55], [-3.08, 6.81, 24.86], [-5.52, 6.28, 22.84], [-3.66, 4.33, 21.0], [-3.08, 6.64, 19.21], [-1.22, 4.98, 34.45], [0.52, 3.17, 32.94], [-1.9, 2.57, 30.63], [-1.34, 5.0, 29.12], [0.48, 3.17, 26.55], [-1.89, 2.57, 24.86], [-1.36, 4.97, 22.9], [0.43, 3.07, 21.04], [-1.99, 2.52, 19.33], [-0.04, 0.74, 34.45], [-13.07, 11.05, 32.94], [-12.54, 13.49, 30.63], [-0.16, 0.76, 29.12], [-13.11, 11.05, 26.55], [-12.53, 13.48, 24.86], [-0.21, 0.77, 22.91], [-10.36, 13.69, 20.91], [-12.62, 13.72, 18.63]], "largest_force_eV_per_A": 0.031}, "notes_on_the_results": {"warnings": ["Sb₂Te has few states at its Fermi level, which its faces, strain or doping can therefore move, and it's calculated without spin–orbit coupling.", "The joined cell has rearranged, moving an atom of Sb in Sb₂Te by 3.2 Å, and another search could end elsewhere."]}, "run_times": ["structure search with the learned potential PET-MAD and D3 (153 atoms): 277 s on 16 vCPUs (Intel Xeon).", "r²SCAN+rVV10 relaxation of a slab in our DFT code, 7 runs (45 to 153 atoms): 74 to 706 s each on 16 vCPUs (Intel Xeon).", "r²SCAN+rVV10 single point of a slab in our DFT code, 5 runs (108 to 153 atoms): 118 to 1,003 s each on 60 vCPUs (AMD EPYC, Intel Xeon).", "r²SCAN+rVV10 single point of a slab in our DFT code, 2 runs (45 atoms): 246 s each on 16 vCPUs (Intel Xeon)."]}